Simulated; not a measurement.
{"formula": "Fe14ZnAl", "space_group": "P4/mmm", "property": "plasma frequency and Fermi velocity", "method": {"name": "r²SCAN", "program": "The DFT code and BoltzTraP2 26.3.1", "known_error": "In our tests on 28 metals, its plasma frequencies missed the measured ones by 13% in the median and were mostly too high, most of all in the magnets Fe and FeSn, at 1.7 and 2.6 times the measured."}, "notes": ["BoltzTraP2 interpolated the bands from 693 irreducible k-points. The sums over the Fermi surface are at 300 K, without spin–orbit coupling. The plasma frequency is Drude's, unscreened. All electrons are taken to have one mean free path λ, which isn't calculated. Correlations that make electrons heavier are left out.", "These are the figures of the magnetic order that is given, and can change much with that order.", "The remaining notes are on the crystal's structure and ground state.", "r²SCAN puts the magnetic metals Cr, Fe and Co too low in energy beside many of their compounds, so one that has been made can seem unstable, most of all where that element is among its competing phases.", "r²SCAN can give a metal moments that are too large, or that the real one lacks, and can choose the wrong order."], "values": {"plasma_frequency_eV": 5.16, "rms_fermi_velocity_1e5_m_per_s": 4.5, "resistivity_times_mean_free_path_1e-16_ohm_m2": 10.7, "lowest_plasma_frequency_eV": 5.07, "highest_plasma_frequency_eV": 5.33, "resistivity_times_mean_free_path_along_best_axis_1e-16_ohm_m2": 10.6, "resistivity_times_mean_free_path_along_worst_axis_1e-16_ohm_m2": 11.0, "spin_polarisation_of_current_percent": 68}, "structure": {"cell": {"a": 5.766, "c": 5.726}, "sites": [["Fe", "1a", 0, 0, 0], ["Fe", "1c", 0.5, 0.5, 0], ["Fe", "2e", 0, 0.5, 0.5], ["Fe", "2f", 0, 0.5, 0], ["Fe", "8r", 0.249, 0.249, 0.244], ["Zn", "1b", 0, 0, 0.5], ["Al", "1d", 0.5, 0.5, 0.5]], "relaxed_in": "r²SCAN", "starting_structure": "a calculated one from the Alexandria database"}, "ground_state": {"method": "r²SCAN", "program": "dft", "energy_above_hull_meV_per_atom": 13, "magnetic_order": "ferromagnetic"}, "notes_on_the_results": {"notes": ["The plasma frequency is 5.07 eV in the ab plane and 5.33 along c, with a root mean square of 5.16.", "The resistivity times λ is 10.6 × 10⁻¹⁶ Ω m² in the ab plane and 11.0 along c, with a harmonic mean of 10.7.", "The mean plasma frequency is 4.72 eV for the majority spin and 2.08 eV for the minority spin, which add in squares. In these sums the two spins have 0.16 and 0.44 states per eV and atom, with root-mean-square velocities of 8.07 and 2.11 × 10⁵ m/s. With one relaxation time, the current's spin polarisation is 68%, in favour of the majority spin."]}, "run_times": {"this_property": ["r²SCAN single point with band energies, 13 runs (16 atoms, 1,024 k-points, spin-polarised): from 40 s (bands at 50 k-points) to 67 s (bands at 160 k-points) on 16 vCPUs (AMD EPYC), summing to 12 min.", "BoltzTraP2, band interpolation and Boltzmann transport, 4 runs (16 atoms, 23 bands): from 17 s (50 irreducible k-points) to 20 s (693 irreducible k-points) on 4 vCPUs (Intel Xeon), summing to 75 s.", "Together these used 3.2 vCPU-hours."]}}